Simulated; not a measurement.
{"formula": "MoO(PO4)", "space_group": "Cc", "property": "electronic permittivity and Born charges", "method": {"name": "HSE06 perturbation theory, with the ions held, on the structure from r²SCAN+U (U = 2.7 eV on Mo), in its magnetic order", "program": "dft", "known_error": "In our tests of HSE06 on 15 magnetic insulators, beside four in which it gave no value or didn't finish, the electronic permittivity was typically 6% from the measured one, and no crystal's mean error was much over 10%, except in two compounds of Eu, whose values were 20 and 51% too high, but no tested crystal had a moment on a 4d or 5d metal."}, "notes": ["The indices and the reflectance, at normal incidence, hold well below the gap and above the vibrations, and the polarisability is by Clausius and Mossotti's relation. A single permittivity is a mean over directions, and the single index and the reflectance follow from the mean electronic permittivity. The principal indices are listed lowest first, and the birefringence is their spread.", "Tensors have x along a and y in the plane of a and b, and a Born tensor is that of the atom at its site's listed position, with a row for each direction of the field. An element's sites are numbered in the structure's order.", "The structure's stability wasn't tested in HSE06.", "The remaining notes are on the crystal's structure and ground state.", "The gap in r²SCAN+U may be too narrow, but a U on Mo or W can also open a gap in a crystal that is really a metal.", "r²SCAN+U can choose the wrong magnetic order, or give one to a crystal that really has none.", "A U can give moments to a compound with one d electron that really has none, as it does the metal SrVO₃, and VO₂, whose ions really pair."], "caution": "The crystal's structure or ground state is in some doubt; see the notes after the results.", "values": {"electronic_permittivity": 3.61, "refractive_index": 1.9, "principal_refractive_indices": [1.838, 1.923, 1.937], "birefringence": 0.099, "reflectance_below_the_gap": 0.096, "electronic_polarisability_Å3_per_formula_unit": 9.63, "electronic_permittivity_tensor": [[3.75, 0, 0.01], [0, 3.38, 0], [0.01, 0, 3.7]], "born_charges_e": [{"site": "Mo", "mean": 5.4, "tensor": [[5.74, 0.52, 0.3], [1.42, 4.47, -0.06], [0.39, 0.75, 5.99]]}, {"site": "P", "mean": 4.83, "tensor": [[5.12, 0.04, -0.37], [0.11, 4.84, -0.05], [-0.65, -0.03, 4.53]]}, {"site": "O1", "mean": -2.0, "tensor": [[-1.32, 0.69, -0.39], [0.56, -2.99, 0.86], [-0.35, 1.03, -1.71]]}, {"site": "O2", "mean": -2.22, "tensor": [[-3.04, -0.87, 1.41], [-1.0, -1.55, 0.59], [1.36, 0.48, -2.06]]}, {"site": "O3", "mean": -1.71, "tensor": [[-1.57, 0.05, -1.42], [0.04, -0.61, 0.14], [-1.42, 0.13, -2.96]]}, {"site": "O4", "mean": -2.17, "tensor": [[-3.47, 0.6, 1.14], [0.86, -1.41, -0.39], [1.29, -0.39, -1.64]]}, {"site": "O5", "mean": -2.12, "tensor": [[-1.47, -0.87, -0.67], [-0.82, -2.74, -1.17], [-0.62, -1.34, -2.16]]}]}, "structure": {"cell": {"a": 7.456, "b": 7.125, "c": 7.38, "beta": 117.78}, "sites": [["Mo", "4a", 0, 0.2311, 0], ["P", "4a", 0.2071, 0.3667, 0.7092], ["O", "4a", 0.0513, 0.4933, 0.5417], ["O", "4a", 0.1019, 0.2342, 0.7935], ["O", "4a", 0.2131, 0.1681, 0.212], ["O", "4a", 0.3104, 0.2391, 0.6181], ["O", "4a", 0.3667, 0.4866, 0.8818]], "relaxed_in": "r²SCAN+U (U = 2.7 eV on Mo)", "starting_structure": "a calculated one from the Materials Project"}, "ground_state": {"method": "r²SCAN+U", "program": "dft", "energy_above_hull_meV_per_atom": 6, "magnetic_order": "antiferromagnetic"}, "notes_on_the_results": {"notes": ["The remaining notes are on the crystal's structure and ground state.", "The crystal lies 6 meV per atom above another structure of this formula, one from the Materials Project in space group P4/n."]}, "run_times": {"this_property": ["HSE06 single point (28 atoms, 16 k-points, spin-polarised): 5.2 min on 16 vCPUs (Intel Xeon 6975P-C).", "HSE06 DFPT permittivity and Born charges with their ground state (28 atoms, 16 k-points, further k-points of its own for the field's response, spin-polarised): 6.6 min on 32 vCPUs (AMD EPYC).", "Together these used 4.9 vCPU-hours."]}}